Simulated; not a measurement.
{"formula": "Mg30ZnMnO32", "space_group": "P4/mmm", "property": "band gap", "method": {"name": "HSE06, without phonons or spin–orbit coupling", "program": "dft"}, "notes": ["Whether the gap is direct is left open, since the calculated cell is nearly 32 copies of a smaller one, whose bands it folds together.", "Excitations within a partly filled d shell can absorb light far below this gap.", "The remaining notes are on the crystal's structure and ground state.", "r²SCAN+U can choose the wrong magnetic order, or give one to a crystal that really has none."], "caution": "The crystal's structure or ground state is in some doubt; see the notes after the results.", "values": {"band_gap_eV": 4.2, "gap_type": null, "least_direct_gap_eV": null, "sizes_of_the_largest_moments_within_atomic_spheres_μB": {"Mn": 4.19}}, "structure": {"cell": {"a": 8.434, "c": 8.428}, "sites": [["Mg", "1a", 0, 0, 0], ["Mg", "1b", 0, 0, 0.5], ["Mg", "2e", 0, 0.5, 0.5], ["Mg", "2f", 0, 0.5, 0], ["Mg", "4j", 0.25, 0.25, 0], ["Mg", "4k", 0.2491, 0.2491, 0.5], ["Mg", "8s", 0.25, 0, 0.2499], ["Mg", "8t", 0.2489, 0.5, 0.2488], ["Zn", "1c", 0.5, 0.5, 0], ["Mn", "1d", 0.5, 0.5, 0.5], ["O", "2g", 0, 0, 0.2499], ["O", "2h", 0.5, 0.5, 0.2454], ["O", "4i", 0, 0.5, 0.2495], ["O", "4l", 0.2495, 0, 0], ["O", "4m", 0.2491, 0, 0.5], ["O", "4n", 0.2457, 0.5, 0], ["O", "4o", 0.2435, 0.5, 0.5], ["O", "8r", 0.2504, 0.2504, 0.25]], "relaxed_in": "r²SCAN+U (U = 1.7 eV on Mn)", "starting_structure": "a calculated one from the Materials Project"}, "ground_state": {"method": "r²SCAN+U", "program": "dft", "energy_above_hull_meV_per_atom": 7, "band_gap_eV": 3.37, "magnetic_order": "ferromagnetic", "kind_of_order_is_decided_in_this_method": false}, "notes_on_the_results": {"notes": ["The remaining notes are on the crystal's structure and ground state.", "The magnetic order is undecided, since the lowest states are too close to rank with confidence. The spins lie 8.4 Å or more apart and hardly couple, so they would be paramagnetic at all but the lowest temperatures."], "on_the_method": {"known_error": "We have no test on such salts of divalent manganese, and in our tests on ten ionic halides without moments, to which it gave 4 to 6 eV, HSE06 was 1.1 to 2.6 eV narrower than the measured band gap."}}, "run_times": {"this_property": ["HSE06 single point with band energies (64 atoms, 8 k-points, bands at 2 k-points, spin-polarised): 75 s on 32 vCPUs (Intel Xeon)."]}}